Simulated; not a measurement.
{"formula": "Ge3F8", "space_group": "P2_1/c", "property": "surface energy and band edges", "of": {"face": "(0 1 1)", "termination": "Ge, with F at 0.98 Å beneath it as cut"}, "method": {"name": "r²SCAN+rVV10 on a slab, with HSE06 for the band edges that are marked so", "program": "dft", "known_error": "In our tests on ten faces, ionisation energies were on average 0.4 eV off in HSE06 and 0.8 in r²SCAN, and up to 1.1 and 1.7 too low (MgO), and seven faces' affinities 0.3 and 0.4 eV off on average, and up to 0.9 and 1.2; the surface energy is untested."}, "notes": ["The band edges are the crystal's own, and leave out the face's states in the gap.", "Layers, chains or molecules can stay where the learned potential left them, with forces under the limit, so the outer atoms' moves are unsure.", "The cut isn't flat, but goes round some atoms.", "The cut breaks 3.2 Ge–F (1.94 Å) bonds per nm², besides 3.2 Ge–F (2.48 Å) contacts, for the two new faces together.", "The slab is bare and stoichiometric. A learned potential (PET-OMat) chose its cut and starting positions, from which r²SCAN+rVV10 relaxed it, with its middle held. A reconstruction may have been missed.", "The remaining notes are on the crystal's structure and ground state.", "The gap of a halide in r²SCAN+rVV10 is typically 25 to 35% too narrow, by our tests."], "caution": "Some of these results are doubtful; see the notes after them.", "structure": {"cell": {"a": 4.86, "b": 5.038, "c": 12.606, "beta": 111.89}, "sites": [["Ge", "2a", 0, 0, 0], ["Ge", "4e", 0.3748, 0.0926, 0.3317], ["F", "4e", 0.0159, 0.5602, 0.3623], ["F", "4e", 0.219, 0.6952, 0.0584], ["F", "4e", 0.3317, 0.1867, 0.0375], ["F", "4e", 0.4127, 0.0799, 0.752]], "relaxed_in": "r²SCAN+rVV10", "starting_structure": "a calculated one from the Materials Project", "slab": {"atoms": 110, "thickness_A": 23.1, "surface_cell": {"a": 4.86, "b": 12.74, "gamma": 90.7}}}, "values": {"surface_energy_J_per_m2": 0.39, "ionisation_energy_eV": 8.33, "electron_affinity_eV": 3.31, "ionisation_energy_hse06_eV": 8.81, "electron_affinity_hse06_eV": 2.93, "gap_at_face_eV": 4.72, "filled_surface_states_above_valence_top_eV": 0.3, "tensile_surface_stress_averaged_over_directions_N_per_m": 0.3, "outer_atoms_move_out_from_slab_middle_A": {"Ge": -0.7}}, "ground_state": {"method": "r²SCAN+rVV10", "program": "dft", "energy_above_hull_meV_per_atom": 0, "magnetic_order": "none"}, "notes_on_the_results": {"notes": ["Relaxing forms new Ge–F bonds of 1.74 Å in place of severed ones.", "It moves F atoms by up to 5.2 Å, so the values are of a face that has rearranged, and may no longer end as it was cut."]}, "run_times": {"this_property": ["The learned potential PET-OMat, first guess at the structure, which DFT may not use (22 atoms): 12 s on 4 vCPUs (AMD EPYC).", "The learned potential PET-OMat, screening and relaxations of candidate slabs, 4 runs: from 2.2 min (at most 128 atoms, 1 face) to 11 min (at most 128 atoms, 15 faces) on 16 vCPUs (AMD EPYC), summing to 24 min.", "r²SCAN+rVV10 relaxation in a fixed cell, 7 runs (8 k-points, cell with vacuum): from 52 s (66 atoms, 9 steps) to 2.1 min (66 atoms, 21 steps) on 16 vCPUs (AMD EPYC), summing to 11 min.", "r²SCAN+rVV10 single point, 11 runs: from 5 s (22 atoms, 60 k-points) to 56 s (110 atoms, 8 k-points, cell with vacuum) on 16 vCPUs (AMD EPYC), summing to 5.1 min.", "r²SCAN+rVV10 single point, 2 runs (22 atoms): 13 s (50 k-points) and 14 s (48 k-points) on 4 vCPUs (AMD EPYC).", "r²SCAN+rVV10 single point with band energies, 3 runs (cell with vacuum): from 1.7 min (110 atoms, 8 k-points, bands at 18 k-points) to 2.0 min (110 atoms, 10 k-points, bands at 22 k-points) on 16 vCPUs (AMD EPYC), summing to 5.3 min.", "r²SCAN+rVV10 single point with band energies, 2 runs (22 atoms, bands at 1 k-point): 9 s (18 k-points) and 11 s (24 k-points) on 4 vCPUs (AMD EPYC).", "HSE06 single point with band energies (22 atoms, 18 k-points, bands at 5 k-points): 25 s on 16 vCPUs (AMD EPYC).", "HSE06 single point, 3 runs (66 atoms, cell with vacuum): from 54 s (3 k-points) to 2.4 min (6 k-points) on 16 vCPUs (AMD EPYC), summing to 4.5 min.", "Together these used 14 vCPU-hours.", "These runs were for 4 cuts of its faces together."]}}